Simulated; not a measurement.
{"formula": "Y3ScPd12", "space_group": "P4/mmm", "property": "relaxed structure and formation energy", "method": {"name": "r²SCAN", "program": "dft", "known_error": "On alloys and other crystals with few anions or none in our tests, it missed measured formation enthalpies by 0.05 eV per atom and volumes by 1.5% on average. Its competing phases and elements may have used any of our builds. Put on one zero, their energies agreed within 0.13 meV per atom in nine of ten, but about one magnetic run in fifty ended in another state."}, "notes": ["A learned potential took the relaxation's first steps, and DFT finished it. No distortion of lower symmetry was looked for, except any that an order of spins or orbitals brings, so the crystal may be unstable against one.", "The hull is built from a list of measured and predicted phases of these elements, in the same method. Most of those were relaxed by a learned potential and then loosely by DFT, which in a few left the potential's cell as it was.", "In our tests the cohesive energies of 22 transition metals missed by 0.4 eV per atom on average, and a compound carries its elements' errors in proportion.", "The states at the Fermi level are averaged over about 0.1 eV.", "A label such as Y1 counts that element's sites, in the structure's order.", "The formation energy is relative to hcp Y (ferromagnetic in r²SCAN, unlike the real metal; the moments lower that metal by about 40 meV per Y atom), hcp Sc (ferromagnetic in r²SCAN, unlike the real metal; the moments lower that metal by about 40 meV per Sc atom) and fcc Pd (ferromagnetic in r²SCAN, unlike the real metal; the moments lower that metal by about 10 meV per Pd atom).", "Our list of phases has no other structure of this formula, so none was compared."], "values": {"formation_energy_eV_per_atom": -0.876, "energy_above_hull_meV_per_atom": 3, "cohesive_energy_eV_per_atom": 4.98, "band_gap_eV": 0.0, "states_at_fermi_level_per_eV_per_atom": 0.4, "unenhanced_sommerfeld_coefficient_mJ_per_K2_per_mol_of_atoms": 0.95, "density_g_per_cm3": 9.81, "volume_Å3_per_atom": 16.81, "magnetic_order": "none", "dimensions_of_bonding": 3, "is_polar": false, "nearest_neighbours_Å": {"Pd–Pd": 2.8, "Sc–Pd": 2.8, "Y–Pd": 2.88}, "neighbours": {"Y1 and Y2": "12 Pd at 2.88 to 2.90 Å [cuboctahedron]", "Sc": "12 Pd (8 at 2.80 and 4 at 2.88 Å) [cuboctahedron]", "Pd1, Pd3 and Pd4": "4 Y at 2.88 to 2.90 Å and 8 Pd at 2.88 to 2.91 Å [cuboctahedron]", "Pd2": "8 Pd at 2.80 Å and 4 Sc at 2.88 Å [cuboctahedron]", "Pd5": "2 Sc at 2.80 Å, 8 Pd (2 at 2.80, 4 at 2.88 and 2 at 2.91 Å) and 2 Y at 2.90 Å [cuboctahedron]"}, "shortest_distances_of_other_pairs_Å": {"Y–Sc": 3.99}, "lowest_mixture_of_other_formulas": [{"formula": "YPd3", "space_group": "Pm-3m", "share_of_atoms": 0.75, "formation_energy_eV_per_atom": -0.883, "structure_is_from": "the Materials Project"}, {"formula": "ScPd3", "space_group": "Pm-3m", "share_of_atoms": 0.25, "formation_energy_eV_per_atom": -0.867, "structure_is_from": "the Materials Project"}], "energy_above_that_mixture_meV_per_atom": 3}, "structure": {"cell": {"a": 4.072, "c": 16.221}, "sites": [["Y", "1a", 0, 0, 0], ["Y", "2g", 0, 0, 0.2543], ["Sc", "1b", 0, 0, 0.5], ["Pd", "1c", 0.5, 0.5, 0], ["Pd", "1d", 0.5, 0.5, 0.5], ["Pd", "2h", 0.5, 0.5, 0.254], ["Pd", "4i", 0, 0.5, 0.127], ["Pd", "4i", 0, 0.5, 0.3819]], "relaxed_in": "r²SCAN", "before_relaxation": {"source": "a calculated one from the Alexandria database", "space_group": "P4/mmm", "cell": {"a": 4.104, "c": 16.414}, "sites": [["Y", "1a", 0, 0, 0], ["Y", "2g", 0, 0, 0.2544], ["Sc", "1b", 0, 0, 0.5], ["Pd", "1c", 0.5, 0.5, 0], ["Pd", "1d", 0.5, 0.5, 0.5], ["Pd", "2h", 0.5, 0.5, 0.2543], ["Pd", "4i", 0, 0.5, 0.1271], ["Pd", "4i", 0, 0.5, 0.382]]}}, "notes_on_the_results": {"notes": ["The relaxed crystal is itself among the listed phases, one from Alexandria.", "No lower state came from starting with parallel spins."]}, "run_times": {"relaxation_and_ground_state": ["The learned potential PET-MAD, first guess at the structure, which DFT may not use (16 atoms): 17 s on 4 vCPUs (AMD EPYC).", "r²SCAN single point, 4 runs (16 atoms): from 20 s (144 k-points, light settings) to 42 s (144 k-points, spin-polarised, light settings) on 4 vCPUs (Intel Xeon), summing to 2.1 min.", "r²SCAN single point (16 atoms, 768 k-points): 27 s on 16 vCPUs (Intel Xeon).", "r²SCAN relaxation (16 atoms, 243 k-points, 4 steps): 22 s on 16 vCPUs (Intel Xeon).", "r²SCAN single point with band energies (16 atoms, 196 k-points, bands at 103 k-points): 12 s on 16 vCPUs (AMD EPYC).", "Together these used 26 vCPU-minutes."]}}